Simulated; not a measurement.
{"formula": "LaHTe", "space_group": "P-6m2", "property": "band gap", "method": {"name": "HSE06, without phonons or spin–orbit coupling, but for the values that name the coupling", "program": "dft", "known_error": "In our tests on 150 semiconductors to which it gave 1 to 4 eV, HSE06 missed the measured gap by 0.3 eV on average, and was up to about 1 eV too narrow in ionic ones."}, "notes": ["The change that spin–orbit coupling makes to the gap is from HSE06 made self-consistent with it.", "In our tests on 16 gaps under 4 eV, HSE06 with the coupling was 0.2 eV narrower than measured on average, and it can be 1 eV narrower in an ionic crystal."], "structure": {"cell": {"a": 4.243, "c": 4.446}, "sites": [["La", "1a", 0, 0, 0], ["H", "1c", "1/3", "2/3", 0], ["Te", "1f", "2/3", "1/3", 0.5]], "relaxed_in": "r²SCAN", "starting_structure": "a calculated one from the Open Quantum Materials Database"}, "values": {"band_gap_eV": 2.46, "gap_type": "indirect", "valence_top_at": "A", "conduction_bottom_at": "Γ", "least_direct_gap_eV": 2.89, "least_direct_gap_at": "Γ", "band_gap_with_spin_orbit_eV": 2.33, "least_direct_gap_with_spin_orbit_eV": 2.68}, "ground_state": {"method": "r²SCAN", "program": "dft", "energy_above_hull_meV_per_atom": 0, "band_gap_eV": 2.12, "band_gap_with_spin_orbit_eV": 2.01, "magnetic_order": "none"}, "run_times": {"this_property": ["HSE06 single point with band energies (3 atoms, 135 k-points, bands at 4 k-points): 8 s on 16 vCPUs (AMD EPYC).", "HSE06 single point (3 atoms, 4×4×4 k-mesh): 5 s on 16 vCPUs (AMD EPYC).", "HSE06+SOC single point (3 atoms, 4×4×4 k-mesh): 15 s on 16 vCPUs (AMD EPYC).", "Together these used 7.5 vCPU-minutes."]}}